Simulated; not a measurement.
{"material": "amorphous SiO₂/largely crystalline HfO₂ with an oxide layer of 75% Ho and 25% Gd", "family": "dipole layers between amorphous silica and largely crystalline hafnia", "design": {"dopant": "Ho", "codopant": "Gd", "share": 25}, "added_cations_1e14_per_cm2": {"Gd": 1.81, "Ho": 5.44}, "method": "Learned potentials made this structure. NEP89 quenched the two films, and PET-MAD relaxed them, and then, with every mass set to 25 u, melted the middle of the stack at 5000 K, held it at 3200 K for 4.5 ps, cooled it to 1400 K in 9 ps and then to 100 K, and relaxed it. r²SCAN in VASP at 420 eV (PAW, Γ point, dipole correction) then relaxed it for up to 12 steps, towards 0.12 eV/Å. Atoms tagged 0 stayed where the potentials put them, and those tagged 2 moved as one body. A threshold shift is the vacuum step of a blank, which is the same stack with a layer of HfO₂, less this stack's. The learned potential is poor for open 4f shells, so it melted Y in place of Gd, and only the DFT relaxation tells the two apart. There Gd is trivalent, with its 4f electrons held in the core, so their levels are left out of the gap. The learned potential is poor for open 4f shells, so it melted Y in place of Ho, and only the DFT relaxation tells the two apart. There Ho is trivalent, with its 4f electrons held in the core, so their levels are left out of the gap. Our DFT code has no PAW file of Eu, Gd or Yb with 4f in the core, so VASP calculated these cells. The undoped ones are our DFT code's.", "check_against_measurements": "This method missed its check: for six elements, differences between mean shifts were 0.32 V off, where 0.25 was allowed and predicting no change gives 0.44. That supports a large change's direction, and not its size. The other quantities are unchecked. Measured with Gd alone, in other stacks: about −0.35 V from a cap of unknown dose, though +0.11 V without the gate's silicon overlayer (Caraveo-Frescas et al., Applied Physics Letters, 2012). No measured shift was compared for Ho.", "limits": "There is no silicon channel, gate metal or fixed charge, and the layer was put at the interface by hand. The potentials have no explicit long-range electrostatics. PET-MAD's energies favour large dipoles more than r²SCAN's do, so it probably exaggerates differences between layers. The slab's free faces can set its gap. The melt's height is fixed by an assumed volume for each oxide, which the added thickness mostly repeats.", "note": "This is one small glass. Its step scatters from glass to glass by 0.6 to 1.2 V, depending on the layer, so only the mean of many is a prediction. A state's shares are of its weight inside VASP's PAW spheres, and another division would give other shares.", "caution": "Some of these results are doubtful; see the notes after them.", "zero_of_the_shifts": "The blank only adds HfO₂ to HfO₂, which should shift nothing, yet its vacuum step lies 0.26 ± 0.05 V from that of the stack with no layer, for an unknown cause. So the zero of these shifts is unsure by about that much, and those from the blank were mostly more negative than the measured ones. This layer's mean shift is negative from the blank and positive from the stack with no layer, so the calculation doesn't show which way it moves a threshold.", "threshold_shift_of_all_cells_V": {"mean": -0.245, "standard_error": 0.076, "cells": 127, "mean_from_the_stack_with_no_layer": 0.015}, "r2SCAN": {"vacuum_step_hafnia_less_silica_eV": -2.2, "slab_gap_eV": 3.483, "highest_filled_state_shares": {"O": 0.92, "Si": 0.0, "Hf": 0.0, "Gd": 0.07, "Ho": 0.02}, "lowest_empty_state_shares": {"O": 0.14, "Si": 0.0, "Hf": 0.86, "Gd": 0.0, "Ho": 0.0}, "threshold_shift_V": 0.68, "largest_force_left_eV_per_angstrom": 0.438, "dopants": {"Gd": {"effective_coordination_number": 5.17, "oxygen_bond_angstrom": 2.277, "share_of_its_oxygens_on_Si": 0.18, "share_of_its_oxygens_on_Hf": 0.73}, "Ho": {"effective_coordination_number": 5.6, "oxygen_bond_angstrom": 2.242, "share_of_its_oxygens_on_Si": 0.39, "share_of_its_oxygens_on_Hf": 0.57}}, "Si_O_Si_bridges": 43, "oxygens_on_one_Si": 11, "O_O_bonds": 0}, "structure_from_the_learned_potentials": {"cell_angstrom": [10.5, 10.5, 29.0], "elements": "O Si O Si O O O Si O O Si Si O O Si Si O Si O Si O O O O O O Si O O Si Si O Si O O O O O O O O O Si O Si Si Si Si O O O O O O O O Si Si O O O O Si Si O O Si O O O O Si O O Hf O Hf O O O O O O O Hf Hf O Hf O O O O O O O O O O O Hf O Hf O O O Hf Hf O Hf O Hf O O O O Hf O O O O O Hf Hf Hf O Hf O Hf O O O O O Hf Hf O Hf Hf Hf O Hf O Hf O Gd O Ho O O O O O Ho O Ho Ho Gd O Ho Ho O O O O", "tags": "10011010111001110001011000111001110010000001100101111000100010110011111012112111111111122212211122222221211122212221212122211111222121122221112211111111111111111111", "positions_angstrom": [[6.208, 1.219, 12.205], [8.084, 5.656, 6.495], [2.458, 1.23, 7.691], [7.288, 1.454, 13.41], [4.062, 6.132, 9.834], [4.621, 7.228, 5.4], [2.466, 2.909, 9.779], [8.967, 0.831, 7.079], [3.891, 7.438, 12.039], [5.878, 8.489, 10.646], [1.966, 1.899, 10.981], [7.81, 8.662, 6.696], [7.625, 8.585, 8.329], [8.335, 6.838, 10.566], [3.094, 6.328, 11.156], [6.667, 9.29, 9.469], [8.011, 5.58, 8.123], [2.859, 3.557, 5.662], [8.404, 7.239, 6.168], [1.272, 8.741, 14.673], [5.014, 1.647, 7.137], [8.646, 8.339, 12.711], [8.361, 2.128, 11.182], [6.356, 9.006, 6.064], [0.539, 3.223, 7.859], [4.599, 8.04, 7.863], [7.053, 1.377, 10.79], [9.368, 4.532, 10.197], [4.51, 6.972, 15.08], [5.016, 5.669, 5.814], [3.93, 6.607, 8.289], [7.512, 10.387, 10.303], [1.225, 7.377, 9.113], [1.684, 5.237, 19.988], [9.648, 1.973, 6.13], [4.716, 5.544, 7.392], [1.442, 0.638, 10.148], [10.43, 6.488, 8.847], [6.643, 5.344, 5.73], [5.637, 10.237, 8.653], [2.336, 6.854, 8.047], [2.965, 3.714, 7.273], [6.07, 1.26, 8.284], [8.563, 5.685, 13.113], [4.372, 8.539, 14.754], [10.417, 3.417, 6.341], [4.815, 8.59, 6.334], [9.499, 9.715, 12.609], [9.85, 0.458, 8.373], [9.977, 9.89, 11.06], [6.463, 6.852, 12.545], [0.781, 2.624, 11.804], [1.744, 7.072, 10.622], [3.967, 4.629, 5.067], [7.546, 1.38, 7.637], [0.984, 8.976, 8.939], [5.375, 8.003, 12.112], [3.644, 0.997, 6.549], [3.87, 9.921, 6.119], [9.304, 4.615, 6.11], [3.065, 1.659, 12.176], [1.226, 3.705, 5.358], [9.027, 5.84, 9.405], [8.08, 6.914, 12.169], [8.76, 9.914, 6.291], [3.258, 1.998, 5.302], [0.215, 10.251, 9.607], [5.261, 9.022, 13.414], [6.086, 2.077, 9.677], [7.665, 3.026, 13.649], [0.272, 9.566, 13.667], [2.073, 2.758, 8.225], [10.203, 7.7, 18.172], [3.28, 9.115, 22.111], [10.488, 5.487, 15.359], [8.571, 7.467, 20.236], [1.528, 8.001, 22.397], [1.504, 7.836, 20.164], [8.733, 2.098, 16.214], [3.447, 5.05, 18.104], [2.796, 10.283, 18.663], [1.415, 4.66, 16.496], [5.15, 2.576, 20.235], [3.373, 2.63, 18.295], [3.425, 1.311, 19.789], [3.326, 6.435, 19.726], [4.961, 7.786, 20.207], [10.278, 0.088, 23.5], [8.527, 4.186, 23.926], [5.026, 4.185, 23.933], [3.13, 7.647, 18.06], [8.53, 1.38, 23.875], [1.53, 9.44, 23.923], [4.98, 5.296, 20.014], [10.155, 4.9, 18.666], [8.644, 5.084, 16.006], [10.277, 9.115, 22.11], [8.527, 9.437, 23.926], [5.028, 6.628, 23.876], [3.279, 5.335, 23.502], [10.275, 1.338, 21.915], [3.28, 0.084, 23.502], [1.525, 6.629, 23.869], [8.488, 10.418, 19.936], [1.524, 1.381, 23.872], [10.162, 1.31, 19.794], [10.411, 6.482, 19.802], [8.545, 2.494, 20.122], [6.778, 0.086, 23.502], [3.28, 3.866, 22.111], [8.526, 2.75, 22.4], [5.039, 0.076, 19.927], [6.774, 3.866, 22.112], [3.28, 1.338, 21.92], [5.028, 9.436, 23.929], [1.604, 3.888, 18.449], [6.773, 6.589, 21.92], [8.72, 9.943, 16.571], [6.776, 9.117, 22.11], [0.059, 10.298, 18.53], [10.278, 6.588, 21.915], [8.527, 8.001, 22.4], [6.776, 5.334, 23.504], [1.48, 8.846, 18.179], [7.118, 4.849, 18.919], [8.532, 9.037, 18.404], [4.729, 9.569, 15.968], [7.277, 0.846, 16.469], [1.531, 4.187, 23.925], [3.279, 6.589, 21.918], [5.031, 1.379, 23.878], [5.689, 4.488, 16.556], [8.529, 6.626, 23.87], [5.223, 3.911, 18.514], [6.667, 6.549, 19.813], [10.279, 3.864, 22.11], [5.028, 7.998, 22.401], [1.53, 2.75, 22.398], [10.279, 5.335, 23.499], [1.876, 1.537, 14.975], [6.76, 1.118, 19.778], [6.648, 2.272, 18.012], [5.027, 2.748, 22.402], [6.776, 1.34, 21.918], [3.707, 5.13, 15.891], [0.885, 7.174, 14.775], [8.576, 3.686, 17.815], [6.763, 10.296, 18.128], [2.79, 5.09, 12.096], [1.516, 2.3, 20.233], [0.139, 2.397, 18.051], [3.98, 3.387, 14.554], [3.865, 1.11, 14.218], [2.835, 9.014, 14.265], [9.4, 3.702, 12.088], [4.885, 9.086, 18.249], [0.195, 0.963, 16.224], [6.88, 7.783, 18.25], [6.99, 4.817, 14.647], [2.132, 3.488, 13.334], [6.341, 1.056, 14.715], [8.588, 0.419, 13.311], [0.21, 4.248, 13.957], [1.147, 9.352, 16.2]]}, "structure_after_r2SCAN": {"cell_angstrom": [10.5, 10.5, 29.0], "elements": "O Si O Si O O O Si O O Si Si O O Si Si O Si O Si O O O O O O Si O O Si Si O Si O O O O O O O O O Si O Si Si Si Si O O O O O O O O Si Si O O O O Si Si O O Si O O O O Si O O Hf O Hf O O O O O O O Hf Hf O Hf O O O O O O O O O O O Hf O Hf O O O Hf Hf O Hf O Hf O O O O Hf O O O O O Hf Hf Hf O Hf O Hf O O O O O Hf Hf O Hf Hf Hf O Hf O Hf O Gd O Ho O O O O O Ho O Ho Ho Gd O Ho Ho O O O O", "tags": "10011010111001110001011000111001110010000001100101111000100010110011111012112111111111122212211122222221211122212221212122211111222121122221112211111111111111111111", "positions_angstrom": [[6.158, 1.379, 12.233], [8.084, 5.656, 6.495], [2.458, 1.23, 7.691], [7.535, 1.803, 13.145], [4.069, 6.082, 9.814], [4.621, 7.228, 5.4], [2.476, 2.952, 9.759], [8.967, 0.831, 7.079], [4.15, 7.238, 12.062], [5.997, 8.311, 10.526], [2.076, 1.862, 10.919], [7.81, 8.662, 6.696], [7.625, 8.585, 8.329], [8.522, 6.934, 10.539], [3.149, 6.312, 11.156], [6.681, 9.287, 9.448], [8.011, 5.58, 8.123], [2.859, 3.557, 5.662], [8.404, 7.239, 6.168], [1.577, 8.922, 14.35], [5.014, 1.647, 7.137], [8.827, 8.55, 12.68], [8.233, 2.14, 11.43], [6.356, 9.006, 6.064], [0.539, 3.223, 7.859], [4.599, 8.04, 7.863], [6.955, 1.404, 10.796], [9.327, 4.498, 10.145], [4.908, 7.238, 14.87], [5.016, 5.669, 5.814], [3.93, 6.607, 8.289], [7.434, 10.417, 10.357], [1.238, 7.383, 9.118], [2.125, 5.568, 19.556], [9.648, 1.973, 6.13], [4.716, 5.544, 7.392], [1.574, 0.609, 10.067], [10.43, 6.488, 8.847], [6.643, 5.344, 5.73], [5.637, 10.237, 8.653], [2.336, 6.854, 8.047], [2.965, 3.714, 7.273], [6.07, 1.26, 8.284], [9.108, 5.948, 13.063], [4.643, 8.77, 14.481], [10.417, 3.417, 6.341], [4.815, 8.59, 6.334], [9.654, 9.944, 12.559], [9.85, 0.458, 8.373], [9.993, 10.08, 10.984], [6.801, 6.864, 12.563], [0.849, 2.491, 11.773], [1.836, 7.147, 10.624], [3.967, 4.629, 5.067], [7.546, 1.38, 7.637], [0.984, 8.976, 8.939], [5.598, 7.901, 12.032], [3.644, 0.997, 6.549], [3.87, 9.921, 6.119], [9.304, 4.615, 6.11], [3.258, 1.692, 12.015], [1.226, 3.705, 5.358], [9.04, 5.843, 9.383], [8.412, 7.086, 12.137], [8.76, 9.914, 6.291], [3.258, 1.998, 5.302], [0.281, 10.295, 9.555], [5.547, 9.119, 13.124], [6.096, 2.132, 9.648], [7.858, 3.385, 13.501], [0.521, 9.838, 13.482], [2.073, 2.758, 8.225], [10.662, 7.982, 17.786], [3.754, 9.431, 21.644], [10.686, 5.707, 14.88], [9.014, 7.786, 19.8], [2.002, 8.317, 21.93], [1.967, 8.134, 19.754], [9.204, 2.378, 15.901], [3.817, 5.332, 17.69], [3.254, 10.58, 18.267], [1.676, 4.997, 16.105], [5.596, 2.889, 19.801], [3.819, 2.929, 17.848], [3.875, 1.628, 19.336], [3.772, 6.733, 19.283], [5.433, 8.092, 19.765], [10.752, 0.404, 23.033], [9.001, 4.501, 23.459], [5.5, 4.501, 23.466], [3.594, 7.957, 17.666], [9.004, 1.695, 23.408], [2.004, 9.755, 23.456], [5.418, 5.614, 19.546], [10.567, 5.138, 18.37], [8.957, 5.412, 15.779], [10.751, 9.431, 21.643], [9.001, 9.753, 23.458], [5.502, 6.944, 23.409], [3.753, 5.651, 23.035], [10.749, 1.654, 21.448], [3.754, 0.4, 23.035], [1.999, 6.945, 23.402], [8.946, 10.747, 19.492], [1.998, 1.697, 23.405], [10.62, 1.615, 19.367], [10.858, 6.774, 19.376], [9.001, 2.802, 19.7], [7.252, 0.402, 23.035], [3.754, 4.181, 21.644], [9.0, 3.066, 21.933], [5.486, 0.402, 19.491], [7.248, 4.182, 21.645], [3.754, 1.654, 21.453], [5.502, 9.752, 23.462], [2.006, 4.21, 18.031], [7.247, 6.905, 21.453], [9.176, 10.179, 16.206], [7.25, 9.433, 21.643], [0.539, 10.574, 18.168], [10.752, 6.903, 21.448], [9.001, 8.317, 21.932], [7.25, 5.65, 23.037], [1.949, 9.127, 17.83], [7.533, 5.138, 18.478], [8.981, 9.307, 18.006], [4.972, 9.896, 15.604], [7.764, 1.133, 16.117], [2.005, 4.503, 23.458], [3.753, 6.904, 21.451], [5.505, 1.695, 23.411], [6.0, 4.789, 16.17], [9.003, 6.942, 23.402], [5.628, 4.21, 18.078], [7.116, 6.84, 19.352], [10.753, 4.179, 21.643], [5.502, 8.314, 21.934], [2.004, 3.065, 21.931], [10.753, 5.651, 23.032], [2.339, 1.654, 14.732], [7.211, 1.424, 19.344], [7.086, 2.569, 17.605], [5.501, 3.064, 21.935], [7.25, 1.656, 21.451], [3.955, 5.37, 15.441], [1.14, 7.372, 14.342], [9.02, 3.953, 17.476], [7.215, 10.572, 17.74], [2.723, 5.108, 12.086], [1.987, 2.627, 19.804], [0.589, 2.682, 17.676], [4.279, 3.519, 14.247], [4.392, 1.334, 13.958], [3.126, 9.136, 13.898], [9.613, 3.759, 12.016], [5.325, 9.402, 17.856], [0.626, 1.154, 15.911], [7.333, 8.067, 17.804], [7.271, 5.194, 14.462], [2.299, 3.373, 13.271], [6.652, 1.42, 14.546], [8.77, 0.632, 13.303], [0.382, 4.128, 13.837], [1.558, 9.495, 15.88]]}, "notes_on_the_results": {"known_limit": "Where our DFT code holds a lanthanide's 4f shell in the core, it uses pslibrary's PAW files with an added f projector. That projector was set by agreement with VASP, so a repeat in VASP isn't wholly independent. "}, "run_times": ["melt and quench of 2 cells with the learned potential PET-MAD, 64 runs (164 atoms): 2,476 to 5,236 s each on 4 vCPUs (AMD EPYC, Intel Xeon).", "r²SCAN relaxation in VASP, 128 runs (164 atoms): 1,748 to 6,874 s each on 16 vCPUs (AMD EPYC, Intel Xeon).", "HSE06 single point in VASP, 4 runs (164 atoms): 1,313 to 2,103 s each on 16 vCPUs (AMD EPYC, Intel Xeon)."]}